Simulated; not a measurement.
{"formula": "Ca3Ir2C", "space_group": "C2/c", "property": "electric field gradients and quadrupole couplings", "method": {"name": "r²SCAN", "program": "dft", "known_error": "These runs use's own PAW data, which differ from the ground state's."}, "notes": ["The gradients are for atoms at rest. Vzz is the tensor's principal value of largest size. A coupling is the size of eQVzz/h, for the isotope's tabulated quadrupole moment Q (Stone, IAEA, INDC(NDS)-0833, 2021). A site's number counts its element's sites in the structure's order.", "Spin–orbit coupling is left out, which can move the gradients at and beside Ir. In our tests it moved some heavy elements' by next to nothing, and Bi's in Bi₂Se₃ by over half."], "caution": "Some of these results are doubtful; see the notes after them.", "values": {"sites": {"Ca1": {"Vzz_1e21_V_per_m2": 3.7, "asymmetry": 0.25, "isotope": "43Ca", "quadrupole_coupling_size_MHz": 3.65, "highest_NQR_line_MHz": 0.777}, "Ca2": {"Vzz_1e21_V_per_m2": 4.8, "asymmetry": 0.76, "isotope": "43Ca", "quadrupole_coupling_size_MHz": 4.73, "highest_NQR_line_MHz": 0.951}, "Ir": {"Vzz_1e21_V_per_m2": -42.1, "asymmetry": 0.3, "Vzz_axis": "towards a neighbouring C", "isotope": "191Ir", "quadrupole_coupling_size_MHz": 830, "highest_NQR_line_MHz": 421}, "C": {"Vzz_1e21_V_per_m2": -4.23, "asymmetry": 0.12}}}, "structure": {"cell": {"a": 8.985, "b": 8.305, "c": 7.052, "beta": 103.4}, "sites": [["Ca", "4e", 0, 0.1099, 0.25], ["Ca", "8f", 0.1728, 0.4304, 0.9812], ["Ir", "8f", 0.1664, 0.2281, 0.6305], ["C", "4e", 0, 0.7855, 0.25]], "relaxed_in": "r²SCAN", "starting_structure": "a calculated one from the Alexandria database"}, "ground_state": {"method": "r²SCAN", "program": "dft", "energy_above_hull_meV_per_atom": 0, "magnetic_order": "none"}, "notes_on_the_results": {"notes": ["By Löwdin's projections in the DFT code, Ir's d orbitals hold 8.05 electrons, and dxy + dx²−y² − (dxz + dyz)/2 − dz² is +0.55, with z along the axis of Vzz. These counts move charge from anions to cations, so they compare only between sites with like neighbours, and to about 0.03 electron. A positive imbalance makes Vzz more positive, but uneven p orbitals, which aren't counted, often outweigh it.", "The gradient at Ir is less sure than the known error says.", "At Ca1, Ca2 and C, a coarser mesh of k-points may change the gradient by up to a quarter, or by 0.04 × 10²¹ V/m² where it is small."]}, "run_times": {"this_property": ["r²SCAN single point with electric field gradients (12 atoms, 768 k-points): 98 s on 4 vCPUs (Intel Xeon).", "r²SCAN single point with electric field gradients on a coarser k-mesh as a check (12 atoms, 360 k-points): 96 s on 4 vCPUs (Intel Xeon).", "r²SCAN single point (12 atoms, 360 k-points): 19 s on 16 vCPUs (AMD EPYC).", "Together these used 18 vCPU-minutes."]}}